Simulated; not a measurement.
{"material": "Pm-3m NdHg(110) on Fm-3m Rh₂P(110)", "family": "joints between two conductors", "design": {"substrate": "Rh2P", "film": "NdHg", "fit": 1}, "method": "One abrupt interface between two stoichiometric slabs in vacuum, at 0 K, with the film strained to the substrate. Indices are on the axes of each space group's standard setting. Each crystal was relaxed beforehand in r²SCAN+rVV10 in VASP. The learned potential PET-MAD ranked its faces and endings, and with D3 chose the arrangement, and but for magnetic metals and some other magnets set the film's thinning and inner displacements and each slab's far face, which DFT holds as they are. r²SCAN+rVV10 in our DFT code (PAW, 480 eV, dipole correction) relaxed up to 6 Å on each side of the interface, and the same atoms of each slab alone, for up to three pairs of endings. The values are those of the pair with the highest work of separation less the cost of its two cuts, which is the potential's less what the bare slabs gain in DFT.", "check_against_measurements": {"summary": "The works were compared with published values for 30 pairs. The 6 pairs of solid elements, whose values rest on estimated surface energies, were 0.27 J/m² off (root mean square), but the 24 of a metal on a carbide, nitride or boride, mostly measured as liquid drops and then raised by 28% (the median by which the solid metals' calculated surface energies exceed their liquids' measured surface tensions), were 1.3 J/m² too high on average, and their differences hardly beat predicting none (1.15 against 1.26 J/m²). The work functions of 41 faces, nearly all of elements, were 0.31 eV off, and 0.11 eV too low on average. Works between other compounds, and the distance, are unchecked. About a fifth of the library was added after this comparison: most of its magnets, ordered alloys and semimetals, every crystal of over 24 atoms, and those with Pr, Nd or a noble gas.", "properties": {"work of separation": {"bar": "missed, with an error in a change of 1.18 J/m², against a bar of 0.45 and 1.44 for predicting no change", "least_change_taken_as_resolved": "1.45 J/m²"}, "contact potential": {"bar": "missed, with an error in a change of 0.41 eV, against a bar of 0.30 and 0.82 for predicting no change", "least_change_taken_as_resolved": "0.45 eV"}}}, "warnings": ["The 4f electrons of Nd are held in the core, as for a trivalent atom, by pslibrary's PAW files with an added f projector that was set by agreement with VASP.", "Nothing tests how far the two crystals would react in time, or whether this interface could be grown. Other faces, endings or oxygen contents can give very different values."], "substrate": {"formula": "Rh2P", "space_group": "Fm-3m", "lattice_lengths_A": [5.498, 5.498, 5.498], "face": "(110)", "cells_in_the_ending": 1, "outer_planes_before_relaxing": "Rh₂P, Rh₂P at 1.9 Å", "on_the_relaxed_bare_face": "each element's outermost atom lies at a depth of 0.0 Å for Rh and 0.0 Å for P", "bare_work_function_eV": 4.88}, "film": {"formula": "NdHg", "space_group": "Pm-3m", "lattice_lengths_A": [3.8, 3.8, 3.8], "face": "(110)", "cells_in_the_ending": 1, "outer_planes_before_relaxing": "NdHg, NdHg at 2.7 Å", "on_the_relaxed_bare_face": "each element's outermost atom lies at a depth of 0.0 Å for Nd and 0.0 Å for Hg", "note": "The lattice lengths are the unstrained crystal's, and the bare levels the strained film's.", "bare_work_function_eV": 3.39}, "fit": "1 cell of NdHg(110) on 1 of Rh₂P(110), with [001] along [1-10], in 21.4 Å² and 28 atoms; the film is strained by +2.3% and +2.3% in the plane and −2.2% along its normal", "values": {"work_of_separation_J_per_m2": 3.26, "shortest_distance_across_A": 2.92, "contact_potential_eV": -1.48}, "standard_errors": {}, "definitions": {"work_of_separation_J_per_m2": "The energy to part the interface into two relaxed slabs, with the film still strained.", "shortest_distance_across_A": "The shortest distance between an atom of the substrate and one of the film.", "contact_potential_eV": "The film's work function less the substrate's, on the bare faces that join."}, "search": ["the learned potential PET-MAD, with D3's dispersion, relaxed 32 placings, and has a work of separation of 3.42 J/m² for this one", "Rh₂P ends, before relaxing and in one cell of its face, in Rh₂P, Rh₂P at 1.9 Å", "NdHg ends, before relaxing and in one cell of its face, in NdHg, NdHg at 2.7 Å", "the potential has no spin, and was given La in place of Nd"], "other_endings": [], "bonding": "shortest distance across 2.92 Å (Hg–Rh, the film's atom first); contacts within 1.17 times their covalent radii and 0.7 Å of both atoms' shortest: Hg–Rh 9.4 per nm² at 2.92 Å, Nd–Rh 18.7 per nm² at 2.98–2.99 Å, Nd–P 9.4 per nm² at 3.30 Å", "structure": {"cell_A": [[3.888, 0.0, 0.0], [0.0, 5.498, 0.0], [0.0, 0.0, 36.0]], "symbols": "Rh Rh P Rh Rh P Rh Rh P Rh Rh P Rh Rh P Rh Rh P Nd Hg Nd Hg Nd Hg Nd Hg Nd Hg", "substrate_atoms": 18, "positions_from_the_learned_potential_A": [[0.0, 4.12, 6.55], [3.89, 1.38, 6.55], [1.95, 2.75, 6.58], [1.94, 1.37, 8.47], [1.94, 4.13, 8.47], [0.0, 0.0, 8.42], [0.0, 4.13, 10.38], [3.89, 1.37, 10.38], [1.94, 2.75, 10.38], [1.94, 1.37, 12.31], [1.94, 4.13, 12.31], [3.89, 0.0, 12.3], [3.89, 4.11, 14.24], [3.89, 1.39, 14.24], [1.94, 2.75, 14.27], [1.94, 1.34, 16.2], [1.94, 4.17, 16.19], [3.89, 0.0, 16.12], [3.84, 2.74, 29.45], [1.9, 5.49, 29.35], [3.85, 0.01, 26.65], [1.91, 2.76, 26.81], [3.85, 2.76, 23.96], [1.9, 0.01, 23.96], [3.85, 5.5, 21.34], [1.92, 2.75, 20.99], [3.86, 2.75, 17.94], [1.9, 5.5, 18.82]], "relaxed_positions_A": [[0.0, 4.12, 6.55], [3.89, 1.38, 6.55], [1.95, 2.75, 6.58], [1.94, 1.37, 8.47], [1.94, 4.13, 8.47], [0.0, 0.0, 8.42], [0.0, 4.13, 10.38], [3.89, 1.37, 10.38], [1.94, 2.75, 10.38], [1.94, 1.38, 12.33], [1.94, 4.12, 12.33], [3.89, 0.0, 12.32], [3.89, 4.11, 14.27], [3.89, 1.39, 14.27], [1.94, 2.75, 14.28], [1.94, 1.33, 16.21], [1.94, 4.17, 16.21], [3.89, 0.0, 16.16], [3.86, 2.74, 29.26], [1.92, 5.48, 29.17], [3.87, 0.0, 26.47], [1.93, 2.75, 26.63], [3.87, 2.75, 23.77], [1.92, 0.0, 23.77], [3.87, 5.5, 21.21], [1.93, 2.75, 20.97], [3.88, 2.75, 17.98], [1.93, 5.5, 18.82]], "largest_force_eV_per_A": 0.035}, "run_times": ["structure search with the learned potential PET-MAD and D3 (28 atoms): 97 s on 16 vCPUs (AMD EPYC).", "r²SCAN+rVV10 relaxation of a slab in our DFT code, 2 runs (18 to 28 atoms): 19 to 45 s each on 16 vCPUs (AMD EPYC).", "r²SCAN+rVV10 single point of a slab in our DFT code, 3 runs (10 to 28 atoms): 11 to 39 s each on 16 vCPUs (AMD EPYC).", "r²SCAN+rVV10 relaxation of a slab in our DFT code (10 atoms): 28 s on 16 vCPUs (AMD EPYC)."]}